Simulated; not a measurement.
{"fragment": "cyclo[CH(SiH3)CHCHCHCH]", "formula": "SiC5H8", "face": "HfSi(210)", "about": "Part of a network of reactions for the thermal atomic layer deposition of HfSi on itself. The slab was cut from the crystal at rev-vdW-DF2's lattice (a = 6.878, b = 3.778, c = 5.234 Å), and is 6.0 Å thick, with its lowest 42% of atoms held and Si outermost. In rev-vdW-DF2 it had the lowest surface energy of 39 endings of 9 low-index faces that aren't polar, each in its smallest cell, at chemical potentials midway between those of the film's equilibria with its two neighbouring solids. In rev-vdW-DF2's tests of this slab with Cl, CO and an adatom, a finer k-mesh than the energies' moved an energy of adsorption by up to 0.004 eV (0.2%), a wider cell (where the site was the same) by 0.009 eV (0.5%), and more held layers by 0.07 eV (4.1%), where the percentages are of those energies' mean size.", "method": "Plane-wave PAW DFT. rev-vdW-DF2 made the structures and vibrations, from starts that learned potentials proposed, and r²SCAN+rVV10, optB88-vdW and RPBE are single points on those structures. optB88-vdW is close kin to rev-vdW-DF2, so their agreement shows little, and RPBE has no dispersion, so it binds large fragments too weakly. A star marks what is adsorbed. Each fragment is alone in its cell on a clean face, where a film that grows is crowded and rough. Energies are electronic, with no zero-point energy unless they say so. The slab is Hf24Si24, with its lowest 20 atoms held, in a cell of 1.07 nm² by 22.5 Å, with a dipole correction. Its k-mesh is 2×2 shifted for structures and 3×3 for energies, which are extrapolated from a Gaussian smearing of 0.2 eV. Each energy had a search for lower electronic states. rev-vdW-DF2's also tested for a magnet, and the other methods have spin only where it found one. Free molecules and solids were relaxed in rev-vdW-DF2 too, in cells and meshes of their own, and each method has one cutoff for them and the slab. Atoms count as bonded within 1.22 times the sum of their covalent radii plus 0.1 Å, and hollows of different stacking aren't told apart. Wavenumbers are with the slab held still, so by the reduced mass the stretch of a bond to one of its atoms is too low, by up to about half where that atom is much the lighter.", "search": "The learned potential PET-MAD relaxed 112 starts, which were made by bringing the free molecule down onto the face, and as that could put its centre on the slab, 72 more that were docked. It then tried 96 changes to the lowest. Another learned potential relaxed 144 more starts. DFT relaxed 5 of the proposed structures.", "known_errors": ["Against 9 binding energies of H, O and small molecules on Ru, Rh and Ir, derived from measurements, the mean absolute error was 0.33 eV (29% of the mean size) in rev-vdW-DF2, 0.49 (43%) in r²SCAN+rVV10, 0.33 (29%) in optB88-vdW and 0.29 (25%) in RPBE. In rev-vdW-DF2, all of them were too strong. RPBE's error is mostly that of NH₃ and two alkanes, which it binds too weakly or not at all. In rev-vdW-DF2, 7 differences between them of over 0.2 eV (0.61 on average) were 25% off, and 100% had the right sign. So rev-vdW-DF2 missed our pass mark (0.2 eV and 25%, with differences under 50% off and 85% right in sign). Trends between faces are barely tested. No measured case had a halogen, a precursor or a large ligand, or was on Mo or a compound.", "A random 75 early fragments were searched again, about three times as hard and from another seed. In rev-vdW-DF2 that found a state over 0.1 eV lower (3% of a mean formation energy) in 6 of them, by at most 0.8 eV. The larger ones among them had had about 50 to 65 starts on PET-MAD, where later ones have 112."], "adsorption_energy_eV": {"reaction": "cyclo[CH(SiH3)CHCHCHCH](g) → cyclo[CH(SiH3)CHCHCHCH]*", "rev-vdW-DF2": -1.94, "r²SCAN+rVV10": -2.07, "optB88-vdW": -1.88, "RPBE": -0.6, "range": "1.47 eV, 91% of their mean size (0.19 eV without RPBE)", "signs": "agree"}, "formation_energy_eV": {"reaction": "SiH4(g) + 5 CH4(g) → cyclo[CH(SiH3)CHCHCHCH]* + 8 H2(g)", "rev-vdW-DF2": 4.05, "r²SCAN+rVV10": 4.69, "optB88-vdW": 4.09, "RPBE": 6.08, "range": "2.03 eV, 43% of their mean size (0.64 eV without RPBE)", "signs": "agree"}, "desorption": {"about": "Whole, by detailed balance with an ideal gas, assuming that every collision sticks with no barrier, on 15 sites a nm². It may react sooner. The adsorbate's atoms vibrate harmonically on a rigid slab, with imaginary modes and those under 50 cm⁻¹ raised to that, which understates the entropy of what is loosely bound.", "°C": [200, 300, 400], "rev-vdW-DF2_zero_point_change_on_adsorbing_eV": -0.01, "free_energy_of_adsorption_at_10_Pa_eV": {"rev-vdW-DF2": [-0.53, -0.24, 0.05], "r²SCAN+rVV10": [-0.66, -0.37, -0.08], "optB88-vdW": [-0.47, -0.17, 0.12]}, "log10_rate_constant_per_s": {"rev-vdW-DF2": [-1.8, 1.8, 4.2], "r²SCAN+rVV10": [-3.2, 0.6, 3.2], "optB88-vdW": [-1.1, 2.3, 4.7], "range": [2.1, 1.7, 1.5]}, "unbound_at_this_structure_or_too_weakly_bound_for_a_rate_in": ["RPBE"]}, "in_rev-vdW-DF2": {"bonded": "Si to 2 Hf and 1 Si; H to 1 Hf (×2); C to 1 Hf", "bonds_to_the_slab_Å": {"Si1–Hf(s)": [2.76, 2.84], "Si1–Si(s)": [2.82], "H3–Hf(s)": [2.01], "H4–Hf(s)": [1.96], "C9–Hf(s)": [2.64]}, "own_bonds_Å": {"Si1–H2": 1.5, "Si1–H3": 1.66, "Si1–H4": 1.64, "Si1–C5": 1.98, "C5–C7": 1.48, "C7–C9": 1.39, "C9–C11": 1.45, "C5–C13": 1.49, "C11–C13": 1.36}, "bader_charge_e": -0.7, "bader_charges_e": {"Si1": 1.9, "C5": -0.53, "C7": -0.11, "C9": -0.19, "C11": -0.03, "C13": -0.05}, "work_function_eV": {"clean": 4.4, "with_it": 4.16}, "d_band_centre_of_the_bonded_atoms_when_clean_eV": 1.4, "largest_move_of_a_slab_atom_Å": 0.15, "wavenumbers_cm-1": "74 87 107 133 179 200 238 280 385 423 548 567 649 708 730 757 791 794 810 852 893 904 950 982 1015 1049 1094 1204 1237 1260 1300 1355 1364 1412 1483 1509 2110 2963 3026 3114 3126 3135", "poses_and_their_eV_above_it_on_the_structures_mesh": [["Si to 2 Hf and 1 Si; H to 1 Hf (×2); C to 1 Hf", 0.0], ["Si to 2 Hf and 1 Si; H to 1 Hf (×2); C to 1 Hf", 0.12], ["Si to 2 Hf and 1 Si; H to 1 Hf (×2); C to 1 Hf (×2)", 0.12], ["Si to 2 Hf; H to 1 Hf (×2); C to 1 Hf", 0.26]], "structure_Å": "Si1 0.00 0.00 1.66; H2 0.48 0.99 2.68; H3 -1.57 0.52 1.60; H4 1.46 -0.57 1.16; C5 -0.28 -1.56 2.86; H6 -1.08 -1.18 3.53; C7 -0.59 -2.86 2.24; H8 -1.59 -3.17 1.95; C9 0.52 -3.69 2.36; H10 0.54 -4.76 2.14; C11 1.55 -2.97 3.09; H12 2.54 -3.36 3.31; C13 1.07 -1.75 3.45; H14 1.61 -0.97 3.98; Hf(s) 1.22 -0.42 -0.78; Hf(s) -1.76 0.95 -0.36; Si(s) 0.62 2.17 -0.04; Hf(s) 0.59 -3.69 -0.28"}, "run_times": ["a search for a fragment's poses with the learned potential PET-MAD (62 atoms): 859 s on 16 vCPUs (AMD EPYC).", "relaxations with a learned potential, and not DFT (62 atoms): 31 s on one shared H100.", "rev-vdW-DF2 relaxation of a slab, 6 runs (48 to 62 atoms): 69 to 455 s each on 16 vCPUs (AMD EPYC, Intel Xeon).", "rev-vdW-DF2 single point on a slab, with a search for lower electronic states, 3 runs (48 to 62 atoms): 25 to 249 s each on 16 vCPUs (Intel Xeon).", "r²SCAN+rVV10 single point on a slab, with a search for lower electronic states, 2 runs (48 to 62 atoms): 90 to 130 s each on 16 vCPUs (AMD EPYC, Intel Xeon).", "optB88-vdW single point on a slab, with a search for lower electronic states, 2 runs (48 to 62 atoms): 46 to 50 s each on 16 vCPUs (AMD EPYC, Intel Xeon).", "RPBE single point on a slab, with a search for lower electronic states, 2 runs (48 to 62 atoms): 24 to 41 s each on 16 vCPUs (AMD EPYC).", "rev-vdW-DF2 force constants of an adsorbate by finite differences in the DFT code, 3 runs (62 atoms): 314 to 406 s each on 16 vCPUs (AMD EPYC)."]}